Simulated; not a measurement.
{"formula": "LaY3As4", "space_group": "Cmmm", "property": "surface energy and work function", "of": {"face": "(1 1 0)", "termination": "half a plane of LaY, with 2 As at 1.75 Å beneath it as cut"}, "method": {"name": "r²SCAN+rVV10 on a slab", "program": "dft", "known_error": "In our r²SCAN tests, work functions were 0.2 eV too low on average and up to 0.7 (37 faces of 16 crystals), and five elements' mean surface energies within 21% of measurement; compounds' are untested."}, "notes": ["The surface stress is rough: in our test on one face of a metal, it went from 0.8 to 1.9 N/m with the mesh and the thickness.", "The cut leaves half of one plane on each side, and a face that ends in a whole plane can have very different values.", "The cut breaks 9.9 La–As (3.00 to 3.01 Å) and 9.9 Y–As (2.95 Å) bonds per nm², for the two new faces together.", "The slab is bare and stoichiometric. A learned potential (PET-OMat) chose its cut and starting positions, from which r²SCAN+rVV10 relaxed it. A reconstruction may have been missed, and no other thickness was tried."], "caution": "Some of these results are doubtful; see the notes after them.", "values": {"surface_energy_J_per_m2": 1.79, "work_function_eV": null, "tensile_surface_stress_averaged_over_directions_N_per_m": -0.3, "outer_atoms_move_out_from_slab_middle_A": {"Y": -0.54, "La": -0.25}}, "structure": {"cell": {"a": 8.349, "b": 11.799, "c": 4.173}, "sites": [["La", "2a", 0, 0, 0], ["Y", "2b", 0.5, 0, 0], ["Y", "4f", 0.25, 0.25, 0.5], ["As", "4h", 0.2592, 0, 0.5], ["As", "4i", 0, 0.2544, 0]], "relaxed_in": "r²SCAN+rVV10", "starting_structure": "a calculated one from the Alexandria database", "slab": {"atoms": 32, "thickness_A": 13.6, "surface_cell": {"a": 7.23, "b": 8.35, "gamma": 90.0}}}, "ground_state": {"method": "r²SCAN+rVV10", "program": "dft", "energy_above_hull_meV_per_atom": 18, "magnetic_order": "none"}, "notes_on_the_results": {"notes": ["The crystal has next to no gap, but the slab has one of 0.30 eV, and its Fermi level is taken at the middle of that. So its levels are unreliable, and aren't given as values."]}, "run_times": {"this_property": ["The learned potential PET-OMat, first guess at the structure, which DFT may not use (8 atoms): 10 s on 4 vCPUs (AMD EPYC).", "The learned potential PET-OMat, screening and relaxations of candidate slabs, 3 runs (at most 112 atoms): from 21 s (1 face) to 83 s (13 faces) on 16 vCPUs, summing to 2.3 min.", "r²SCAN+rVV10 relaxation in a fixed cell, 3 runs (cell with vacuum): from 41 s (32 atoms, 25 k-points, 4 steps) to 2.0 min (24 atoms, 45 k-points, 5 steps) on 16 vCPUs (Intel Xeon), summing to 4.2 min.", "r²SCAN+rVV10 single point, 6 runs: from 20 s (8 atoms, 1,078 k-points) to 1.7 min (24 atoms, 91 k-points, cell with vacuum) on 16 vCPUs (Intel Xeon), summing to 5.2 min.", "r²SCAN+rVV10 single point with band energies (32 atoms, 56 k-points, bands at 16 k-points, cell with vacuum): 79 s on 16 vCPUs (AMD EPYC).", "Together these used 3.5 vCPU-hours.", "These runs were for 3 cuts of its faces together."]}}